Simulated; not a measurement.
{"series": "Responses to fields and strains: AlN with n Ti on cation sites and n C on anion sites, in a cell of 48 formula units, stress-free", "what_changes": "the number n", "about": "These values are gathered from the members' own records, and the series may have further members that aren't given here. A pair of members is compared in the methods that have both. The methods disagree on it if two put it in opposite orders, each by more than any stated margin, and it's otherwise too close to tell if one is within that margin. Signs are counted likewise. A percentage is null where the mean size is within the margin. Agreement between methods doesn't show that they're right.", "quantities": [{"quantity": "the wurtzite phase's static permittivity along c", "methods_and_checks": ["DFT, for one domain at 0 K, from structures that the learned potential PET-MAD proposed. Each functional has its own relaxations. Against measurements, the static permittivity of stress-free cells in r²SCAN+rVV10 had errors of −35 to +15% (9 values) in AlN and its alloys."], "members": [{"member": "n = 0 (Al48N48)", "r²SCAN+rVV10": 9.15, "r²SCAN": 9.17, "PBEsol": 9.79, "LDA": 9.53, "HSE06": 9.15}, {"member": "n = 1 (Al47TiCN47)", "r²SCAN+rVV10": 9.59, "r²SCAN": 9.61, "PBEsol": 10.28, "LDA": 10.01, "HSE06": 9.59}, {"member": "n = 2 (Al46Ti2C2N46)", "r²SCAN+rVV10": 10.04, "r²SCAN": 10.06, "PBEsol": 10.77, "LDA": 10.49, "HSE06": 10.04}, {"member": "n = 4 (Al44Ti4C4N44)", "r²SCAN+rVV10": 10.86, "r²SCAN": 10.87, "PBEsol": 11.68, "LDA": 11.39, "HSE06": 10.83}], "agreement": {"margin": 0.05, "all methods": {"on_each_member's_sign": {"agree": 4, "disagree": 0}, "on_each_pair's_order": {"agree": 6, "disagree": 0}}, "r²SCAN against r²SCAN+rVV10": {"on_each_member's_sign": {"agree": 4, "disagree": 0}, "on_each_pair's_order": {"agree": 6, "disagree": 0}, "mean_difference": 0.0175, "mean_absolute_difference_as_percent_of_the_mean_size": 0.2, "mean_absolute_difference_in_changes_between_members_as_percent_of_their_mean_size": 0.5}, "PBEsol against r²SCAN+rVV10": {"on_each_member's_sign": {"agree": 4, "disagree": 0}, "on_each_pair's_order": {"agree": 6, "disagree": 0}, "mean_difference": 0.72, "mean_absolute_difference_as_percent_of_the_mean_size": 7.3, "mean_absolute_difference_in_changes_between_members_as_percent_of_their_mean_size": 10.4}, "LDA against r²SCAN+rVV10": {"on_each_member's_sign": {"agree": 4, "disagree": 0}, "on_each_pair's_order": {"agree": 6, "disagree": 0}, "mean_difference": 0.445, "mean_absolute_difference_as_percent_of_the_mean_size": 4.5, "mean_absolute_difference_in_changes_between_members_as_percent_of_their_mean_size": 8.6}, "HSE06 against r²SCAN+rVV10": {"on_each_member's_sign": {"agree": 4, "disagree": 0}, "on_each_pair's_order": {"agree": 6, "disagree": 0}, "mean_difference": -0.0075, "mean_absolute_difference_as_percent_of_the_mean_size": 0.1, "mean_absolute_difference_in_changes_between_members_as_percent_of_their_mean_size": 1.6}}}, {"quantity": "the wurtzite phase's e33, in C/m²", "methods_and_checks": ["DFT, for one domain at 0 K, from structures that the learned potential PET-MAD proposed. Each functional has its own relaxations. Against measurements, the constants e of stress-free cells in r²SCAN+rVV10 had errors of −13 to +24% (14 values) in AlN and its alloys."], "members": [{"member": "n = 0 (Al48N48)", "r²SCAN+rVV10": 1.51, "r²SCAN": 1.46, "PBEsol": 1.59, "LDA": 1.64, "HSE06": 1.53}, {"member": "n = 1 (Al47TiCN47)", "r²SCAN+rVV10": 1.54, "r²SCAN": 1.49, "PBEsol": 1.62, "LDA": 1.68, "HSE06": 1.56}, {"member": "n = 2 (Al46Ti2C2N46)", "r²SCAN+rVV10": 1.56, "r²SCAN": 1.51, "PBEsol": 1.65, "LDA": 1.71, "HSE06": 1.58}, {"member": "n = 4 (Al44Ti4C4N44)", "r²SCAN+rVV10": 1.77, "r²SCAN": 1.71, "PBEsol": 1.88, "LDA": 1.95, "HSE06": 1.79}], "agreement": {"margin": 0.015, "all methods": {"on_each_member's_sign": {"agree": 4, "disagree": 0}, "on_each_pair's_order": {"agree": 6, "disagree": 0}}, "r²SCAN against r²SCAN+rVV10": {"on_each_member's_sign": {"agree": 4, "disagree": 0}, "on_each_pair's_order": {"agree": 6, "disagree": 0}, "mean_difference": -0.0525, "mean_absolute_difference_as_percent_of_the_mean_size": 3.3, "mean_absolute_difference_in_changes_between_members_as_percent_of_their_mean_size": 3.8}, "PBEsol against r²SCAN+rVV10": {"on_each_member's_sign": {"agree": 4, "disagree": 0}, "on_each_pair's_order": {"agree": 6, "disagree": 0}, "mean_difference": 0.09, "mean_absolute_difference_as_percent_of_the_mean_size": 5.6, "mean_absolute_difference_in_changes_between_members_as_percent_of_their_mean_size": 12.5}, "LDA against r²SCAN+rVV10": {"on_each_member's_sign": {"agree": 4, "disagree": 0}, "on_each_pair's_order": {"agree": 6, "disagree": 0}, "mean_difference": 0.15, "mean_absolute_difference_as_percent_of_the_mean_size": 9.4, "mean_absolute_difference_in_changes_between_members_as_percent_of_their_mean_size": 20.0}, "HSE06 against r²SCAN+rVV10": {"on_each_member's_sign": {"agree": 4, "disagree": 0}, "on_each_pair's_order": {"agree": 6, "disagree": 0}, "mean_difference": 0.02, "mean_absolute_difference_as_percent_of_the_mean_size": 1.3, "mean_absolute_difference_in_changes_between_members_as_percent_of_their_mean_size": 0.0}}}, {"quantity": "the wurtzite phase's d33 with its plane clamped, in pm/V", "methods_and_checks": ["DFT, for one domain at 0 K, from structures that the learned potential PET-MAD proposed. Each functional has its own relaxations. Against measurements, the constants d of stress-free cells in r²SCAN+rVV10 had errors of −22 to +28% (9 values) in AlN and its alloys."], "members": [{"member": "n = 0 (Al48N48)", "r²SCAN+rVV10": 3.92, "r²SCAN": 3.81, "PBEsol": 4.48, "LDA": 4.43, "HSE06": 4.02}, {"member": "n = 1 (Al47TiCN47)", "r²SCAN+rVV10": 4.11, "r²SCAN": 3.99, "PBEsol": 4.72, "LDA": 4.67, "HSE06": 4.2}, {"member": "n = 2 (Al46Ti2C2N46)", "r²SCAN+rVV10": 4.31, "r²SCAN": 4.17, "PBEsol": 4.96, "LDA": 4.91, "HSE06": 4.38}, {"member": "n = 4 (Al44Ti4C4N44)", "r²SCAN+rVV10": 5.36, "r²SCAN": 5.17, "PBEsol": 6.24, "LDA": 6.22, "HSE06": 5.44}], "agreement": {"margin": 0.05, "all methods": {"on_each_member's_sign": {"agree": 4, "disagree": 0}, "on_each_pair's_order": {"agree": 6, "disagree": 0}}, "r²SCAN against r²SCAN+rVV10": {"on_each_member's_sign": {"agree": 4, "disagree": 0}, "on_each_pair's_order": {"agree": 6, "disagree": 0}, "mean_difference": -0.14, "mean_absolute_difference_as_percent_of_the_mean_size": 3.2, "mean_absolute_difference_in_changes_between_members_as_percent_of_their_mean_size": 5.8}, "PBEsol against r²SCAN+rVV10": {"on_each_member's_sign": {"agree": 4, "disagree": 0}, "on_each_pair's_order": {"agree": 6, "disagree": 0}, "mean_difference": 0.675, "mean_absolute_difference_as_percent_of_the_mean_size": 15.3, "mean_absolute_difference_in_changes_between_members_as_percent_of_their_mean_size": 22.1}, "LDA against r²SCAN+rVV10": {"on_each_member's_sign": {"agree": 4, "disagree": 0}, "on_each_pair's_order": {"agree": 6, "disagree": 0}, "mean_difference": 0.632, "mean_absolute_difference_as_percent_of_the_mean_size": 14.3, "mean_absolute_difference_in_changes_between_members_as_percent_of_their_mean_size": 24.1}, "HSE06 against r²SCAN+rVV10": {"on_each_member's_sign": {"agree": 4, "disagree": 0}, "on_each_pair's_order": {"agree": 6, "disagree": 0}, "mean_difference": 0.085, "mean_absolute_difference_as_percent_of_the_mean_size": 1.9, "mean_absolute_difference_in_changes_between_members_as_percent_of_their_mean_size": 2.2}}}, {"quantity": "the wurtzite phase's thickness coupling kt², in %", "methods_and_checks": ["DFT, for one domain at 0 K, from structures that the learned potential PET-MAD proposed. Each functional has its own relaxations. Against measurements, the coupling of stress-free cells in r²SCAN+rVV10 had errors of −4 to +94% (7 values) in AlN and its alloys."], "members": [{"member": "n = 0 (Al48N48)", "r²SCAN+rVV10": 6.8, "r²SCAN": 6.4, "PBEsol": 7.6, "LDA": 7.9, "HSE06": 7.1}, {"member": "n = 1 (Al47TiCN47)", "r²SCAN+rVV10": 6.9, "r²SCAN": 6.5, "PBEsol": 7.7, "LDA": 8.1, "HSE06": 7.1}, {"member": "n = 2 (Al46Ti2C2N46)", "r²SCAN+rVV10": 7.0, "r²SCAN": 6.6, "PBEsol": 7.9, "LDA": 8.3, "HSE06": 7.2}, {"member": "n = 4 (Al44Ti4C4N44)", "r²SCAN+rVV10": 9.0, "r²SCAN": 8.4, "PBEsol": 10.2, "LDA": 10.7, "HSE06": 9.2}], "agreement": {"margin": 0.15, "all methods": {"on_each_member's_sign": {"agree": 4, "disagree": 0}, "on_each_pair's_order": {"agree": 3, "disagree": 0, "too_close_to_tell": 3}}, "r²SCAN against r²SCAN+rVV10": {"on_each_member's_sign": {"agree": 4, "disagree": 0}, "on_each_pair's_order": {"agree": 4, "disagree": 0, "too_close_to_tell": 2}, "mean_difference": -0.45, "mean_absolute_difference_as_percent_of_the_mean_size": 6.1, "mean_absolute_difference_in_changes_between_members_as_percent_of_their_mean_size": 9.0}, "PBEsol against r²SCAN+rVV10": {"on_each_member's_sign": {"agree": 4, "disagree": 0}, "on_each_pair's_order": {"agree": 4, "disagree": 0, "too_close_to_tell": 2}, "mean_difference": 0.925, "mean_absolute_difference_as_percent_of_the_mean_size": 12.5, "mean_absolute_difference_in_changes_between_members_as_percent_of_their_mean_size": 19.4}, "LDA against r²SCAN+rVV10": {"on_each_member's_sign": {"agree": 4, "disagree": 0}, "on_each_pair's_order": {"agree": 4, "disagree": 0, "too_close_to_tell": 2}, "mean_difference": 1.32, "mean_absolute_difference_as_percent_of_the_mean_size": 17.8, "mean_absolute_difference_in_changes_between_members_as_percent_of_their_mean_size": 28.4}, "HSE06 against r²SCAN+rVV10": {"on_each_member's_sign": {"agree": 4, "disagree": 0}, "on_each_pair's_order": {"agree": 3, "disagree": 0, "too_close_to_tell": 3}, "mean_difference": 0.225, "mean_absolute_difference_as_percent_of_the_mean_size": 3.0, "mean_absolute_difference_in_changes_between_members_as_percent_of_their_mean_size": 4.5}}}, {"quantity": "the wurtzite phase's C33, in GPa", "methods_and_checks": ["DFT, for one domain at 0 K, from structures that the learned potential PET-MAD proposed. Each functional has its own relaxations. Against measurements, the stiffness of stress-free cells in r²SCAN+rVV10 had errors of −16 to +14% (19 values) in AlN and its alloys."], "members": [{"member": "n = 0 (Al48N48)", "r²SCAN+rVV10": 384.0, "r²SCAN": 384.0, "PBEsol": 354.0, "LDA": 371.0, "HSE06": 381.0}, {"member": "n = 1 (Al47TiCN47)", "r²SCAN+rVV10": 373.0, "r²SCAN": 373.0, "PBEsol": 343.0, "LDA": 359.0, "HSE06": 370.0}, {"member": "n = 2 (Al46Ti2C2N46)", "r²SCAN+rVV10": 363.0, "r²SCAN": 362.0, "PBEsol": 333.0, "LDA": 348.0, "HSE06": 360.0}, {"member": "n = 4 (Al44Ti4C4N44)", "r²SCAN+rVV10": 331.0, "r²SCAN": 331.0, "PBEsol": 302.0, "LDA": 314.0, "HSE06": 328.0}], "agreement": {"margin": 1.5, "all methods": {"on_each_member's_sign": {"agree": 4, "disagree": 0}, "on_each_pair's_order": {"agree": 6, "disagree": 0}}, "r²SCAN against r²SCAN+rVV10": {"on_each_member's_sign": {"agree": 4, "disagree": 0}, "on_each_pair's_order": {"agree": 6, "disagree": 0}, "mean_difference": -0.25, "mean_absolute_difference_as_percent_of_the_mean_size": 0.1, "mean_absolute_difference_in_changes_between_members_as_percent_of_their_mean_size": 1.8}, "PBEsol against r²SCAN+rVV10": {"on_each_member's_sign": {"agree": 4, "disagree": 0}, "on_each_pair's_order": {"agree": 6, "disagree": 0}, "mean_difference": -29.8, "mean_absolute_difference_as_percent_of_the_mean_size": 8.2, "mean_absolute_difference_in_changes_between_members_as_percent_of_their_mean_size": 1.8}, "LDA against r²SCAN+rVV10": {"on_each_member's_sign": {"agree": 4, "disagree": 0}, "on_each_pair's_order": {"agree": 6, "disagree": 0}, "mean_difference": -14.8, "mean_absolute_difference_as_percent_of_the_mean_size": 4.1, "mean_absolute_difference_in_changes_between_members_as_percent_of_their_mean_size": 7.7}, "HSE06 against r²SCAN+rVV10": {"on_each_member's_sign": {"agree": 4, "disagree": 0}, "on_each_pair's_order": {"agree": 6, "disagree": 0}, "mean_difference": -3.0, "mean_absolute_difference_as_percent_of_the_mean_size": 0.8, "mean_absolute_difference_in_changes_between_members_as_percent_of_their_mean_size": 0.0}}}]}